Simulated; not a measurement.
{"formula": "Hg3AsS4Cl", "space_group": "P6_3mc", "property": "Seebeck coefficient against doping and temperature", "of": {"carriers": "holes"}, "method": {"name": "Boltzmann equation at a constant relaxation time, on HSE06's bands with spin–orbit coupling, as our own script fitted them to its levels and r²SCAN's", "program": "The DFT code and BoltzTraP2 26.3.1", "known_error": "In our only tests with gaps over 1 eV in r²SCAN, on three oxides and TiCoSb, whose gaps reach 2.2 eV, it fell short of all 14 measured coefficients, typically by a third. Our checks add no k-points between the lines that a note describes, so a value can occasionally be off by several times what they show, above all where many bands cross near an edge, as in a supercell."}, "notes": ["Each mass is that of one parabolic band with as many holes and the same conductivity or Seebeck coefficient.", "The values without an axis are for grains of all orientations side by side.", "While one sign of carrier conducts, the coefficient depends on how the relaxation time changes with energy, and not on its length. The second set of values has scattering in proportion to the density of states, which in doped crystals missed measurements by more, nearly always falling short, and sometimes had the wrong sign.", "The highest power factor is sought among the dopings of 10¹⁷ to 10²¹ per cm³ that give the coefficient the carriers' own sign, and leave the Fermi level within 0.5 eV of the gap.", "Doping only moves the Fermi level in the static crystal's bands, which is crude at 10²¹ per cm³. Phonon drag and polarons are left out, and whether the crystal can be so doped or so heated isn't calculated.", "The remaining notes are on the crystal's structure and ground state.", "The gap in r²SCAN is typically 20 to 30% too narrow, by our tests."], "caution": "The crystal's structure or ground state is in some doubt; see the notes after the results.", "structure": {"cell": {"a": 7.511, "c": 9.263}, "sites": [["Hg", "6c", 0.4967, 0.5033, 0], ["As", "2a", 0, 0, 0.0166], ["S", "2b", "1/3", "2/3", 0.1349], ["S", "6c", 0.1487, 0.8513, 0.3853], ["Cl", "2b", "1/3", "2/3", 0.7115]], "relaxed_in": "r²SCAN", "starting_structure": "a measured one from the Crystallography Open Database"}, "values": {"net_doping_per_cm3": [1e+18, 1e+19, 1e+20, 1e+21], "seebeck_coefficient_microvolt_per_K": {"300 K": [664, 466, 268, null], "600 K": [710, 512, 312, 108], "900 K": [734, 536, 337, 133]}, "seebeck_coefficient_with_scattering_by_density_of_states_microvolt_per_K": {"300 K": [667, 468, 274, null], "600 K": [722, 523, 324, 119], "900 K": [743, 544, 345, 138]}, "seebeck_coefficient_by_axis_microvolt_per_K": {"a": {"300 K": [661, 462, 265, 70], "600 K": [709, 511, 312, 108], "900 K": [742, 543, 345, 148]}, "c": {"300 K": [665, 467, 268, null], "600 K": [710, 512, 312, 108], "900 K": [733, 534, 335, 130]}}, "conductivity_over_relaxation_time_1e18_per_ohm_m_s": {"300 K": [0.015, 0.15, 1.5, 15], "600 K": [0.015, 0.15, 1.4, 14], "900 K": [0.014, 0.14, 1.4, 13]}, "conductivity_over_relaxation_time_by_axis_1e18_per_ohm_m_s": {"a": {"300 K": [0.0037, 0.037, 0.36, 3.4], "600 K": [0.0034, 0.034, 0.34, 3.2], "900 K": [0.0033, 0.033, 0.32, 3.1]}, "c": {"300 K": [0.039, 0.39, 3.9, 37], "600 K": [0.037, 0.37, 3.7, 35], "900 K": [0.035, 0.34, 3.4, 32]}}, "fermi_level_below_the_valence_band_top_eV": {"300 K": [-0.14, -0.08, -0.02, 0.09], "600 K": [-0.33, -0.21, -0.08, 0.08], "900 K": [-0.52, -0.34, -0.16, 0.07]}, "conductivity_mass_in_electron_masses": {"300 K": [1.8, 1.8, 1.8, 1.9], "600 K": [1.9, 1.9, 1.9, 2.1], "900 K": [2.1, 2.1, 2.1, 2.2]}, "seebeck_mass_in_electron_masses": {"300 K": [3.8, 3.8, 3.6, null], "600 K": [2.7, 2.7, 2.6, 2.0], "900 K": [2.2, 2.1, 2.1, 1.7]}, "highest_power_factor_over_relaxation_time_1e10_W_per_m_K2_s": {"300 K": null, "600 K": 21, "900 K": 25}, "doping_at_that_power_factor_per_cm3": {"300 K": null, "600 K": 4e+20, "900 K": 6e+20}, "seebeck_coefficient_at_that_power_factor_microvolt_per_K": {"300 K": null, "600 K": 184, "900 K": 185}, "gap_of_these_bands_eV": 2.34}, "ground_state": {"method": "r²SCAN", "program": "dft", "energy_above_hull_meV_per_atom": 11, "magnetic_order": "none"}, "notes_on_the_results": {"notes": ["The bands are r²SCAN's, corrected by a fit to HSE06's own levels at 36 k-points. Near the edges the fit misses a point that is left out of it by about 3 meV, on average.", "The bands have a gap of 2.34 eV, against a gap of 1.75 eV in r²SCAN with spin–orbit coupling.", "Within 0.3 eV of their top, the valence bands have maxima at K (2 valleys). Valleys with a barrier of under 15 meV between them count as one. Where two bands cross, the interpolation can make the crossing look like a valley.", "The sums count the calculated bands' states within 1.2 eV of the band edges, with BoltzTraP2's limit on the Fermi function's argument (fd._FD_XMAX) set to 60. For the second set, our script finds the mean squared velocity at each energy in bins of 0.005 meV, on up to eight randomly shifted k-meshes.", "BoltzTraP2 interpolated the bands from 187 k-points that symmetry leaves distinct, and misses further points near the edges by about 1 meV. The crystal's lattice planes lie up to 9.3 Å apart, so each k-point near a band edge was put on a line of 16 across the zone, at right angles to those planes. As a check, the sums were repeated with lines of half as many, and with a Fourier series that is smoother from one line to the next, each time with other random shifts. That changes the given tables of Seebeck coefficients and conductivities by 4% or less, with a coefficient's size taken as at least 86 μV/K and at most 500. Any that it changes by over 5%, or doesn't give, is null, as is an axis's coefficient wherever its conductivity is. So is any mass or power factor that rests on one, or itself changes by over 10%, or whose best doping isn't settled.", "The remaining notes are on the crystal's structure and ground state.", "Its volume ends 5% larger than in the measured structure from which it began, which is beyond the usual error."]}, "run_times": {"this_property": ["r²SCAN+SOC single point with band energies, 7 runs (18 atoms, 3×3×3 k-mesh): from 16 s (bands at 6 k-points) to 1.7 min (bands at 20 k-points) on 16 vCPUs, summing to 5.3 min.", "Gaussian-process model of a hybrid's correction to the bands, 3 runs: 1 to 2 s each on 4 vCPUs (AMD EPYC), summing to 5 s.", "HSE06+SOC single point with band energies, 5 runs (18 atoms, 18 k-points, bands at 6 k-points, light settings): 5.6 to 8.2 min each on 32 vCPUs (Intel Xeon), summing to 36 min.", "r²SCAN+SOC single point with band energies, 2 runs (18 atoms, 3×3×3 k-mesh): 92 s (bands at 53 k-points) and 4.4 min (bands at 52 k-points) on 16 vCPUs (Intel Xeon).", "BoltzTraP2, band interpolation and Boltzmann transport, 3 runs (18 atoms, 26 bands): from 38 s (187 irreducible k-points) to 51 s (135 irreducible k-points) on 4 vCPUs (AMD EPYC), summing to 2.3 min.", "BoltzTraP2, band interpolation and search for valleys (18 atoms, 26 bands, 88 irreducible k-points): 7 s on 4 vCPUs (AMD EPYC).", "Together these used 22 vCPU-hours."]}}